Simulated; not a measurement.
{"material": "amorphous Si₂N₂O", "defect": "Au in place of Si", "method": "These results are calculated by density functional theory, in the hybrid HSE06 unless a key names another functional. The film is modelled by 6 periodic cells, with no surface, which were chosen from 32 for a low energy, a wide gap and few dangling bonds. First the learned potential PET-MAD-S 1.6 quenched 1 from the melt at about 60 K/ps, with springs to keep hot anions from pairing; learned NEP potentials quenched 5 from the melt at about 4 K/ps and a chosen density, with springs against gas molecules, and the learned PET-MAD-S 1.6 annealed those. r²SCAN then aged each by keeping whichever of over 100 local disturbances lowered it, and r²SCAN+rVV10 relaxed it to zero stress. Plain r²SCAN then relaxed its atoms once more. Each site is a random Si atom of a cell. The film only relaxes about the defect, and isn't melted or annealed with it, so an impurity that was there during growth may be bonded otherwise. Our plane-wave PAW DFT code relaxed each charge at fixed volume and spin, first in r²SCAN (500 eV) from distorted starts and from the neighbouring charges' structures, and then in HSE06 (450 eV) from the best of those, at the k-point (¼, ¼, ¼), with Γ too for the band edges. Spin–orbit coupling and zero-point motion are left out. Charged cells have Kumagai and Oba's correction, and vertical levels that of Gake et al., both in our own code, with the film's dielectric constants from perturbation theory in r²SCAN, at Γ in one to three of its cells.", "known_error": "In our tests, mostly on vacancies, H and main-group guests in oxides and nitrides, a site's thermodynamic level in HSE06 moved by 0.05 eV in VASP at the same structures (root mean square), by 0.2 in a cell four times as large, and by 0.2 with 60% more starts, which moved a mean of six sites by 0.1. Most hardly moved, and a few by 1 eV or more. Those starts moved HSE06's vertical levels by 0.4 eV, and formation energies in both HSE06 and r²SCAN by 0.2, apart from two sites in Si₃N₄. Where we compared them, HSE06's gaps of such cells lay from about 1.5 eV under measured ones (SiO₂ and AlN) to about 1 over (Nb₂O₅), so whether a level near an edge is in a real film's gap isn't settled.", "check_against_measurements": "We found no measured level of an identified defect in an amorphous nitride. In HSE06, eleven vertical levels in amorphous oxides were 0.9 eV from measured absorption, photoemission and detrapping energies (root mean square), which misses our bar of 0.6, though an absorption also has the attraction that these leave out. The error in a change was 1.2 eV, against 2.1 for predicting none. HSE06's thermodynamic levels in two silicate glasses failed against redox potentials in melts: under 80% of pairs were in order, and changes were worse than predicting none. A melt compensates each charge and these cells don't, and the errors follow the defect's charge, by about 1 eV for each unit.", "definitions": "A level is the Fermi level at which two relaxed charges are equal in energy, whatever barrier lies between them. A vertical level keeps the atoms of its first charge, and has no attraction between electron and hole. Each method's edges are its own highest filled and lowest empty levels of the same cell with nothing added. They can be tail states, and they and the film's own traps can lie on the miscoordinated atoms that a fast quench leaves. U is the level at which a charge gains an electron less that at which it loses one. It is given only at sites where every carrier is on or beside the defect, and the spin on the Au changes in both steps with no bond between anions made or broken, so its mean needn't be the difference of the mean levels. A carrier counts as spread if under about half of it lies in a sphere of 15 atoms' volume. So small a cell can't hold a shallow, hydrogen-like state. A state with no unpaired electron is spin-restricted. Each method has its own state of each charge, which is the lowest that it found, except that one with a spread carrier has to be 0.7 eV lower to count, and one with a carrier trapped elsewhere 0.5 eV. Charges that weren't tried can be lower, as the film itself can trap further carriers. A bond is any contact within 0.45 Å of the covalent radii's sum that no third atom bridges at over 80°. Formation energies have the Fermi level at the method's own valence edge, and exchange atoms with fcc Au and Si. They leave out what the glass itself gained, where undoing the defect shows a gain. If the Au held all the change, its formal valence would be the charge plus 4. An atom's spin or share is that in its Voronoi cell.", "charges_tried": ["0", "−1", "−2"], "charges_left_out_as_too_large_for_the_cell": ["−3"], "site": "2 of 6", "place_angstrom": [6.57, 5.06, 5.15], "bonds_of_the_Si_that_was_there_in_r2scan": "O at 1.62, N at 1.74, N at 1.75, N at 1.78 Å", "the_host_cells_atoms_by_number_of_bonds_in_r2scan": {"N": {"3": 44}, "O": {"2": 21, "3": 1}, "Si": {"4": 43, "5": 1}}, "structure_before_relaxing_made_from_the_r2scan_host": {"lattice_angstrom": [[11.263, -0.016, 0.034], [-0.017, 10.903, 0.056], [0.034, 0.056, 10.665]], "positions_angstrom": {"N1": [6.02, 0.72, 3.54], "N2": [8.65, 7.94, 7.77], "N3": [4.71, 7.51, 4.01], "N4": [7.74, 3.04, 8.18], "N5": [6.32, 3.41, 5.76], "N6": [2.37, 7.29, 5.45], "N7": [6.5, 10.7, 0.97], "N8": [9.62, 5.68, 1.91], "N9": [10.69, 3.6, 8.2], "N10": [6.73, 6.62, 5.93], "N11": [1.25, 10.53, 1.09], "N12": [2.36, 8.03, 0.31], "N13": [1.79, 3.39, 8.07], "N14": [4.74, 6.95, 9.86], "N15": [2.64, 7.97, 8.29], "N16": [6.69, 5.69, 8.48], "N17": [4.61, 8.49, 6.54], "N18": [7.08, 6.24, 0.83], "N19": [3.99, 10.61, 2.2], "N20": [11.16, 1.14, 9.6], "N21": [6.16, 3.87, 10.51], "N22": [10.05, 3.63, 3.53], "N23": [0.13, 8.1, 6.72], "N24": [7.45, 0.67, 6.04], "N25": [9.88, 1.01, 4.5], "N26": [3.45, 3.3, 0.99], "N27": [0.91, 2.76, 0.24], "N28": [10.05, 10.53, 7.37], "N29": [9.3, 9.41, 5.38], "N30": [0.41, 9.38, 9.29], "N31": [7.08, 8.58, 10.02], "N32": [9.05, 10.04, 9.87], "N33": [0.37, 3.45, 5.36], "N34": [3.88, 5.75, 7.33], "N35": [4.93, 4.99, 4.56], "N36": [2.87, 6.47, 2.73], "N37": [0.07, 6.18, 4.13], "N38": [4.34, 9.75, 10.13], "N39": [4.14, 2.52, 3.79], "N40": [4.3, 4.11, 8.98], "N41": [4.5, 10.82, 5.25], "N42": [9.05, 2.83, 6.14], "N43": [6.81, 9.15, 4.66], "N44": [0.33, 7.7, 1.61], "O45": [0.87, 5.58, 6.73], "O46": [2.13, 9.99, 6.81], "O47": [8.67, 4.71, 10.08], "O48": [5.34, 8.25, 1.4], "O49": [2.15, 9.01, 3.32], "O50": [10.62, 1.09, 1.84], "O51": [9.45, 7.24, 10.31], "O52": [1.65, 5.37, 0.57], "O53": [4.24, 11.06, 7.78], "O54": [6.55, 0.19, 8.98], "O55": [9.15, 7.69, 3.39], "O56": [7.66, 3.94, 2.01], "O57": [3.64, 3.22, 6.32], "O58": [5.13, 4.85, 2.14], "O59": [8.9, 5.35, 7.1], "O60": [8.79, 10.11, 2.89], "O61": [8.21, 1.54, 2.19], "O62": [2.38, 0.68, 3.57], "O63": [4.5, 1.57, 9.88], "O64": [5.68, 2.27, 1.63], "O65": [7.86, 5.13, 4.17], "O66": [1.39, 3.97, 2.74], "Si67": [9.17, 3.78, 7.54], "Si68": [4.98, 9.83, 1.1], "Si69": [5.76, 7.96, 5.31], "Si70": [3.78, 10.08, 6.59], "Si71": [7.27, 4.25, 9.29], "Si72": [7.35, 10.28, 10.2], "Si73": [10.47, 6.95, 2.75], "Si74": [2.31, 10.43, 2.49], "Si75": [4.16, 0.69, 3.67], "Si76": [7.44, 2.35, 6.53], "Si77": [3.55, 8.22, 9.74], "Si78": [7.74, 6.49, 7.34], "Si79": [1.84, 6.79, 1.35], "Si80": [8.65, 8.37, 9.45], "Si81": [8.77, 5.95, 0.44], "Si82": [2.97, 7.76, 3.92], "Si83": [6.52, 4.7, 1.21], "Si84": [4.6, 3.12, 10.29], "Si85": [6.26, 10.78, 5.0], "Si86": [4.7, 3.4, 5.12], "Si87": [1.82, 3.86, 1.15], "Si88": [3.39, 7.29, 6.86], "Si89": [8.44, 8.99, 4.02], "Si90": [8.8, 4.58, 2.96], "Si91": [10.44, 10.63, 9.03], "Si92": [3.3, 4.08, 7.65], "Si93": [0.54, 2.77, 9.19], "Si94": [6.69, 1.04, 2.08], "Si95": [9.17, 0.13, 5.87], "Si96": [4.92, 0.19, 9.16], "Si97": [4.42, 5.98, 3.3], "Si98": [4.96, 5.7, 8.7], "Si99": [0.39, 1.11, 0.57], "Si100": [9.43, 0.71, 2.86], "Si101": [6.05, 7.44, 0.16], "Si102": [0.29, 4.42, 3.88], "Si103": [0.62, 4.0, 6.96], "Si104": [0.92, 8.96, 0.34], "Si105": [0.73, 6.83, 5.68], "Si106": [1.29, 8.92, 7.8], "Si107": [9.85, 8.82, 6.84], "Si108": [4.48, 3.11, 2.29], "Si109": [10.15, 2.64, 4.91], "Au110": [6.57, 5.06, 5.15]}}, "gap_in_hse06_ev": 4.63, "gap_in_r2scan_ev": 3.67, "levels": [{"charges": "0/−1", "above_valence_edge_in_hse06_ev": 1.03, "below_conduction_edge_in_hse06_ev": 3.6, "above_valence_edge_in_r2scan_ev": 0.53, "notes_on_hse06": ["Here a carrier lies mainly on the film's atoms beyond the defect's first neighbours at charge 0, in a trap that the film has anyway or that the defect made."]}, {"charges": "−1/−2", "above_valence_edge_in_hse06_ev": 1.96, "below_conduction_edge_in_hse06_ev": 2.67, "above_valence_edge_in_r2scan_ev": 1.46}], "vertical_levels": [{"from_charge": "−1", "to_charge": "−2", "above_valence_edge_in_hse06_ev": 2.73, "below_conduction_edge_in_hse06_ev": 1.89}, {"from_charge": "−2", "to_charge": "−1", "above_valence_edge_in_hse06_ev": 1.25, "below_conduction_edge_in_hse06_ev": 3.38}], "states_in_hse06": [{"charge": "0", "unpaired_electrons": 1, "carriers": "some trapped elsewhere in the film", "lowest_of_the_charges_tried_at_fermi_levels": "below 1.03 eV", "formation_energy_in_r2scan_ev": 7.15, "bonds_of_the_added_Au": "O at 1.96, N at 1.97, N at 2.01 Å", "atoms_with_most_spin": [{"atom": "N1", "spin": 0.65, "from_the_added_atom_angstrom": 4.7, "bonds": "Si at 1.69, Si at 1.70, Si at 2.01 Å"}, {"atom": "N39", "spin": 0.18, "from_the_added_atom_angstrom": 4.2, "bonds": "Si at 1.68, Si at 1.69, Si at 1.70 Å"}], "other_minima": [{"uncorrected_energy_over_this_in_hse06_ev": 0.53, "unpaired_electrons": 3}], "unpaired_electrons_tried_in_either_method": [1, 3], "starts": {"HSE06": 6, "r²SCAN": 20}, "largest_force_ev_per_angstrom": 0.021, "relaxed_positions_of_atoms_that_moved_over_0.15_angstrom": {"N1": [6.0, 0.55, 3.5], "N3": [4.65, 7.24, 4.09], "N5": [6.14, 3.14, 5.73], "N10": [6.85, 6.73, 5.97], "N18": [7.25, 6.29, 0.67], "N19": [3.91, 10.45, 2.23], "N26": [3.49, 3.37, 1.16], "N35": [4.47, 4.36, 3.78], "N39": [4.12, 2.05, 3.92], "N41": [4.53, 10.64, 5.28], "O49": [2.08, 8.86, 3.35], "O55": [9.29, 7.91, 3.15], "O56": [7.48, 4.18, 2.3], "O58": [5.15, 5.55, 1.72], "O60": [8.63, 10.26, 2.92], "O61": [8.15, 1.69, 2.21], "O62": [2.27, 0.42, 3.63], "O64": [5.63, 2.39, 1.83], "O65": [8.22, 5.82, 4.09], "Si74": [2.22, 10.25, 2.48], "Si75": [4.0, 0.38, 3.72], "Si81": [8.89, 5.96, 0.33], "Si82": [2.92, 7.61, 3.94], "Si83": [6.52, 4.88, 1.22], "Si84": [4.63, 3.16, 10.45], "Si86": [4.55, 3.22, 5.07], "Si90": [8.81, 4.8, 2.97], "Si97": [4.35, 5.9, 3.07], "Si108": [4.35, 3.07, 2.6], "Au110": [6.92, 4.87, 5.21]}}, {"charge": "−1", "unpaired_electrons": 0, "carriers": "on or beside the defect", "lowest_of_the_charges_tried_at_fermi_levels": "above 1.03 eV and below 1.96 eV", "formation_energy_in_r2scan_ev": 7.68, "correction_included_in_hse06_ev": 0.06, "bonds_of_the_added_Au": "N at 1.97, O at 1.97, N at 2.01 Å", "unpaired_electrons_tried_in_either_method": [0, 2], "starts": {"HSE06": 1, "r²SCAN": 20}, "largest_force_ev_per_angstrom": 0.04, "relaxed_positions_of_atoms_that_moved_over_0.15_angstrom": {"N3": [4.65, 7.25, 4.1], "N5": [6.11, 3.1, 5.72], "N18": [7.25, 6.3, 0.67], "N26": [3.48, 3.4, 1.16], "N35": [4.54, 4.39, 3.77], "N39": [3.91, 2.13, 3.92], "N41": [4.53, 10.64, 5.27], "O49": [2.1, 8.84, 3.32], "O55": [9.29, 7.89, 3.17], "O56": [7.48, 4.17, 2.3], "O58": [5.15, 5.58, 1.7], "O59": [8.98, 5.35, 7.23], "O60": [8.65, 10.23, 2.92], "O61": [8.13, 1.67, 2.22], "O62": [2.27, 0.39, 3.66], "O64": [5.57, 2.38, 1.8], "O65": [8.22, 5.79, 4.11], "Si74": [2.25, 10.26, 2.51], "Si75": [4.08, 0.45, 3.71], "Si81": [8.89, 5.96, 0.33], "Si82": [2.93, 7.61, 3.94], "Si83": [6.52, 4.88, 1.22], "Si84": [4.64, 3.16, 10.47], "Si86": [4.51, 3.21, 5.05], "Si90": [8.81, 4.79, 2.97], "Si97": [4.37, 5.9, 3.07], "Si108": [4.32, 3.08, 2.61], "Au110": [6.89, 4.83, 5.22]}}, {"charge": "−2", "unpaired_electrons": 1, "carriers": "on or beside the defect", "lowest_of_the_charges_tried_at_fermi_levels": "above 1.96 eV", "formation_energy_in_r2scan_ev": 9.14, "correction_included_in_hse06_ev": 0.68, "bonds_of_the_added_Au": "N at 2.05, O at 2.07, N at 2.10 Å", "atoms_with_most_spin": [{"atom": "Au110", "spin": 0.43}, {"atom": "N10", "spin": 0.19, "from_the_added_atom_angstrom": 2.1, "bonds": "Si at 1.67, Si at 1.68, Au at 2.10 Å"}, {"atom": "N5", "spin": 0.16, "from_the_added_atom_angstrom": 2.1, "bonds": "Si at 1.68, Si at 1.70, Au at 2.05 Å"}, {"atom": "O65", "spin": 0.13, "from_the_added_atom_angstrom": 2.1, "bonds": "Si at 1.59, Au at 2.07 Å"}], "unpaired_electrons_tried_in_either_method": [1], "starts": {"HSE06": 1, "r²SCAN": 18}, "largest_force_ev_per_angstrom": 0.024, "relaxed_positions_of_atoms_that_moved_over_0.15_angstrom": {"N3": [4.65, 7.26, 4.11], "N5": [6.03, 2.99, 5.79], "N10": [6.8, 6.76, 6.04], "N18": [7.26, 6.31, 0.68], "N26": [3.48, 3.41, 1.15], "N35": [4.55, 4.39, 3.77], "N39": [3.89, 2.14, 3.9], "N41": [4.52, 10.67, 5.27], "O49": [2.11, 8.84, 3.32], "O55": [9.29, 7.91, 3.15], "O56": [7.5, 4.18, 2.28], "O57": [3.47, 3.4, 6.28], "O58": [5.16, 5.6, 1.71], "O59": [8.98, 5.36, 7.25], "O60": [8.64, 10.23, 2.93], "O61": [8.13, 1.67, 2.21], "O62": [2.26, 0.39, 3.67], "O64": [5.57, 2.38, 1.8], "O65": [8.3, 5.76, 4.16], "Si74": [2.25, 10.27, 2.51], "Si75": [4.08, 0.47, 3.71], "Si81": [8.89, 5.96, 0.35], "Si82": [2.94, 7.62, 3.95], "Si83": [6.53, 4.89, 1.23], "Si84": [4.65, 3.17, 10.46], "Si86": [4.51, 3.21, 5.06], "Si90": [8.81, 4.8, 3.0], "Si97": [4.38, 5.91, 3.09], "Si108": [4.32, 3.09, 2.61], "Au110": [6.84, 4.8, 5.27]}}]}